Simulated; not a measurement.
{"formula": "Sc2FeRu2Rh3B2", "space_group": "Pbam", "property": "Mössbauer parameters", "of": {"nucleus": "99Ru"}, "method": {"name": "r²SCAN", "program": "dft", "known_error": "In our tests its isomer shifts missed 11 measured ones by 0.06 mm/s on average, of a range of 1.9."}, "notes": ["The parameters are for atoms at rest. Velocities are for the γ ray of 89.4 keV. The coupling is eQVzz, for the excited level's tabulated quadrupole moment Q of +231 mb (Stone, IAEA, INDC(NDS)-0833, 2021).", "The hyperfine field rests on the calculated magnetic order, leaves out its orbital and dipolar parts, which can be as large, and isn't given as a value. In our tests on two oxides, with parallel spins, it was 0.9 and 2.9 times the measured one.", "The isomer shift is against Ru metal, from the density at the nucleus by a straight line that is fitted to the measured shifts of 11 sites. Four of those are complex ions, which we calculated in salts of our own choice. We haven't compared this nucleus's calculated couplings with measured ones.", "The gradients are those of the magnetic state, whose order, uneven filling of the orbitals or slight distortion can give a site a gradient or an asymmetry that the structure's symmetry forbids.", "Where the asymmetry is near 1, the signs and Vzz's axis say little.", "The remaining notes are on the crystal's structure and ground state.", "r²SCAN puts the magnetic metals Cr, Fe and Co too low in energy beside many of their compounds, so one that has been made can seem unstable, most of all where that element is among its competing phases.", "r²SCAN can give a metal moments that are too large, or that the real one lacks, and can choose the wrong order."], "values": {"sites": {"Ru": {"isomer_shift_mm_per_s": -0.19, "quadrupole_coupling_mm_per_s": -0.35, "Vzz_1e21_V_per_m2": -4.46, "asymmetry": 0.82, "Vzz_axis": "along c", "contact_hyperfine_field_T": null}}}, "structure": {"cell": {"a": 9.233, "b": 9.325, "c": 3.024}, "sites": [["Sc", "4g", 0.1756, 0.3236, 0], ["Fe", "2a", 0, 0, 0], ["Ru", "4h", 0.0699, 0.7853, 0.5], ["Rh", "2d", 0, 0.5, 0.5], ["Rh", "4h", 0.2165, 0.0706, 0.5], ["B", "4g", 0.121, 0.631, 0]], "relaxed_in": "r²SCAN", "starting_structure": "a calculated one from the Materials Project"}, "ground_state": {"method": "r²SCAN", "program": "dft", "energy_above_hull_meV_per_atom": 21, "magnetic_order": "antiferromagnetic"}, "notes_on_the_results": {"notes": ["At Ru the calculation gives a contact hyperfine field of size 16.1 T.", "By Löwdin's projections, Ru's d orbitals hold 7.43 electrons, and dxy + dx²−y² − (dxz + dyz)/2 − dz² is +0.06, with z along the axis of Vzz. These counts move charge from anions to cations, so they compare only between sites with like neighbours, and to about 0.03 electron. A positive imbalance makes Vzz more positive, but uneven p orbitals, which aren't counted, often outweigh it."]}, "run_times": {"this_property": ["r²SCAN single point with electric field gradients, 2 runs (20 atoms, spin-polarised): 1.8 min (352 k-points) and 2.0 min (700 k-points) on 16 vCPUs.", "r²SCAN single point (20 atoms, 352 k-points, spin-polarised): 71 s on 16 vCPUs (AMD EPYC).", "Together these used 81 vCPU-minutes."]}}